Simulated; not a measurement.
{"formula": "Ba5PbI4", "space_group": "I4/m", "property": "band gap", "method": {"name": "HSE06, without phonons or spin–orbit coupling, but for the values that name the coupling", "program": "dft", "known_error": "In our tests HSE06 closed several narrow gaps, of up to 0.3 eV, and an optical one of 0.75 eV. A zero can also be false where the real crystal has a lower symmetry."}, "notes": ["The calculation keeps the crystal's symmetry, so it could miss a gap that needs orbitals or charges to order, or atoms to pair."], "values": {"band_gap_eV": 0.0, "band_gap_with_spin_orbit_eV": 0.0}, "structure": {"cell": {"a": 11.126, "c": 7.003}, "sites": [["Ba", "2a", 0, 0, 0], ["Ba", "8h", 0.2135, 0.3995, 0], ["Pb", "2b", 0, 0, 0.5], ["I", "8h", 0.0951, 0.6937, 0]], "relaxed_in": "r²SCAN+rVV10", "starting_structure": "a calculated one from the Alexandria database"}, "ground_state": {"method": "r²SCAN+rVV10", "program": "dft", "energy_above_hull_meV_per_atom": 0, "band_gap_eV": 0.0, "band_gap_with_spin_orbit_eV": 0.0, "magnetic_order": "none"}, "notes_on_the_results": {"notes": ["When HSE06 is made self-consistent with spin–orbit coupling, there is still no gap."]}, "run_times": {"this_property": ["HSE06 single point with band energies (10 atoms, 45 k-points, bands at 9 k-points): 40 s on 16 vCPUs (Intel Xeon).", "r²SCAN+SOC single point with band energies (10 atoms, 81 k-points, with a search for the band edges over many further k-points): 60 s on 16 vCPUs (Intel Xeon).", "HSE06+SOC single point with band energies (10 atoms, 45 k-points, bands at 4 k-points): 5.0 min on 32 vCPUs (Intel Xeon).", "r²SCAN single point (10 atoms, 24 k-points): 13 s on 4 vCPUs (Intel Xeon).", "r²SCAN single point (10 atoms, 256 k-points): 8 s on 16 vCPUs (Intel Xeon).", "r²SCAN single point with band energies (10 atoms, 108 k-points, bands at 91 k-points): 16 s on 16 vCPUs (Intel Xeon).", "Together these used 3.2 vCPU-hours."]}}